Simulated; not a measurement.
{"formula": "Ba2NiIr", "space_group": "R3m", "property": "relaxed structure and formation energy", "method": {"name": "r²SCAN+rVV10", "program": "our DFT code", "known_error": "On layered crystals in our tests, it missed measured formation enthalpies by 0.08 eV per atom and volumes by 1.9% on average. Its competing phases and elements may have used any of our builds. Put on one zero, their energies agreed within 0.13 meV per atom in nine of ten, but about one magnetic run in fifty ended in another state."}, "notes": ["A learned potential took the relaxation's first steps, and DFT finished it. No distortion of lower symmetry was looked for, except any that an order of spins or orbitals brings, so the crystal may be unstable against one.", "The values with spin–orbit coupling rest on a further run, with no atom moved and the spins started along c. All the others leave it out. In our tests on six compounds, our DFT code and VASP differed by 0.01 eV per atom on average in the coupling's effect on the formation energy.", "The hull is built from a list of measured and predicted phases of these elements, in the same method. Most of those were relaxed by a learned potential and then loosely by DFT, which in a few left the potential's cell as it was.", "In our tests the cohesive energies of 22 transition metals missed by 0.4 eV per atom on average, and a compound carries its elements' errors in proportion.", "The states at the Fermi level are averaged over about 0.1 eV.", "A label such as Ba1 counts that element's sites, in the structure's order.", "The formation energy is relative to bcc Ba, ferromagnetic fcc Ni and fcc Ir.", "Our list of phases has no other structure of this formula, so none was compared.", "r²SCAN+rVV10 can give a metal moments that are too large, or that the real one lacks, and can choose the wrong order."], "caution": "Some of these results are doubtful; see the notes after them.", "structure": {"cell": {"a": 4.25, "c": 25.338}, "sites": [["Ba", "3a", 0, 0, 0], ["Ba", "3a", 0, 0, 0.1617], ["Ni", "3a", 0, 0, 0.4141], ["Ir", "3a", 0, 0, 0.7476]], "relaxed_in": "r²SCAN+rVV10", "before_relaxation": {"source": "a calculated one from the Open Quantum Materials Database", "space_group": "R3m", "cell": {"a": 4.319, "c": 25.889}, "sites": [["Ba", "3a", 0, 0, 0], ["Ba", "3a", 0, 0, 0.1594], ["Ni", "3a", 0, 0, 0.413], ["Ir", "3a", 0, 0, 0.7464]]}}, "values": {"formation_energy_eV_per_atom": -0.158, "energy_above_hull_meV_per_atom": 16, "cohesive_energy_eV_per_atom": 4.4, "band_gap_eV": 0.0, "states_at_fermi_level_per_eV_per_atom": 0.36, "unenhanced_sommerfeld_coefficient_mJ_per_K2_per_mol_of_atoms": 0.85, "density_g_per_cm3": 6.6, "volume_Å3_per_atom": 33.03, "magnetic_order": "ferromagnetic", "kind_of_order_is_decided_in_this_method": false, "net_moment_μB_per_formula_unit": 0.66, "formation_energy_with_spin_orbit_eV_per_atom": -0.146, "band_gap_with_spin_orbit_eV": 0.0, "states_at_fermi_level_with_spin_orbit_per_eV_per_atom": 0.45, "dimensions_of_bonding": 2, "is_polar": true, "nearest_neighbours_Å": {"Ni–Ir": 2.45, "Ba–Ni": 3.19, "Ba–Ir": 3.2}, "neighbours": {"Ba1": "3 Ni at 3.19 Å and 3 Ir at 3.20 Å", "Ba2": "3 Ir at 3.20 Å and 3 Ni at 3.20 Å", "Ni": "3 Ir at 2.45 Å and 6 Ba (3 at 3.19 and 3 at 3.20 Å)", "Ir": "3 Ni at 2.45 Å and 6 Ba at 3.20 Å"}, "lowest_mixture_of_other_formulas": [{"formula": "Ba8Ir7", "space_group": "P-6m2", "share_of_atoms": 0.441, "formation_energy_eV_per_atom": -0.282, "structure_is_from": "our own calculations"}, {"formula": "Ba6Ir", "space_group": "Pnma", "share_of_atoms": 0.309, "formation_energy_eV_per_atom": -0.159, "structure_is_from": "Alexandria"}, {"formula": "Ni", "share_of_atoms": 0.25}], "energy_above_that_mixture_meV_per_atom": 16}, "notes_on_the_results": {"notes": ["In a separate calculation of its elastic constants at 0 K, a strain lowered the structure's energy, so it came out mechanically unstable. These values are for it undistorted.", "The strongest bonds, judged by their lengths, form layers, and the shortest contact between those is Ba–Ba at 4.99 Å.", "The relaxed crystal is itself among the listed phases, one from OQMD.", "The magnetic order is undecided, since a rougher run with opposed spins, which are slight within the atomic spheres, ended near or below parallel spins and wasn't followed up."]}, "run_times": {"relaxation_and_ground_state": ["The learned potential PET-OMat, first guess at the structure, which DFT may not use (4 atoms): 10 s on 4 vCPUs (Intel Xeon).", "Our DFT code, r²SCAN+rVV10 single point, 5 runs: from 11 s (4 atoms, 81 k-points, spin-polarised) to 45 s (8 atoms, 196 k-points, spin-polarised, light settings) on 4 vCPUs, summing to 1.9 min.", "Our DFT code, r²SCAN+rVV10 single point, 2 runs (8 atoms, 196 k-points, spin-polarised, light settings): 29 to 40 s each on 16 vCPUs (AMD EPYC).", "Our DFT code, r²SCAN+rVV10 relaxation, 3 runs (4 atoms): from 17 s (338 k-points, 6 steps) to 91 s (2,000 k-points, 4 steps) on 4 vCPUs, summing to 2.5 min.", "Our DFT code, r²SCAN+rVV10 relaxation (4 atoms, 2,048 k-points, spin-polarised, 4 steps): 30 s on 16 vCPUs (AMD EPYC).", "Our DFT code, r²SCAN+rVV10 single point with band energies (4 atoms, 2,048 k-points, bands at 180 k-points, spin-polarised): 4.4 min on 4 vCPUs (AMD EPYC 7R13).", "Our DFT code, r²SCAN+rVV10 single point with density of states (4 atoms, 1,323 k-points, spin-polarised): 52 s on 4 vCPUs (Intel Xeon 6975P-C).", "Our DFT code, r²SCAN+rVV10+SOC single point with density of states (4 atoms, 1,323 k-points): 6.5 min on 4 vCPUs (Intel Xeon 6975P-C).", "Together these used 91 vCPU-minutes."]}}